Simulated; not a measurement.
{"formula": "Ca3LaP2N", "space_group": "Immm", "property": "effective masses", "method": {"name": "r²SCAN without spin–orbit coupling or phonons, as the bare bands' conductivity masses, averaged over each edge's carriers at 300 K", "program": "The DFT code and BoltzTraP2 26.3.1", "known_error": "In our tests against HSE06 with spin–orbit coupling, r²SCAN's mean masses were 8% off for the electrons of 12 semiconductors and 13% off for the holes of nine, which were mostly too light."}, "notes": ["A carrier's mass is the harmonic mean over directions.", "The distance to the next band is the least at one k-point, among the states within 0.1 eV of the edge.", "Coordinates of k are in the reciprocal axes of the conventional cell."], "structure": {"cell": {"a": 4.659, "b": 4.799, "c": 14.994}, "sites": [["Ca", "2a", 0, 0, 0], ["Ca", "4j", 0.5, 0, 0.1734], ["La", "2c", 0.5, 0.5, 0], ["P", "4j", 0.5, 0, 0.3631], ["N", "2b", 0, 0.5, 0.5]], "relaxed_in": "r²SCAN", "starting_structure": "a calculated one from the Alexandria database"}, "values": {"electron_mass_mₑ": 0.38, "electron_masses_by_direction_mₑ": {"along a": 0.19, "along b": 0.73, "along c": 0.79}, "electron_density_of_states_mass_mₑ": 0.46, "effective_density_of_conduction_states_at_300_K_per_cm3": 7.8e+18, "conduction_bottom_at": "zone-boundary point k = (0, 0, 1)", "distance_to_the_next_conduction_band_eV": 0.28, "hole_mass_mₑ": 0.56, "hole_masses_by_direction_mₑ": {"along b": 0.2, "along a": 2.2, "along c": 32}, "hole_density_of_states_mass_mₑ": 1.6, "effective_density_of_valence_states_at_300_K_per_cm3": 4.9e+19, "valence_top_at": "Γ", "distance_to_the_next_valence_band_eV": 0.38}, "ground_state": {"method": "r²SCAN", "program": "dft", "energy_above_hull_meV_per_atom": 60, "magnetic_order": "none"}, "notes_on_the_results": {"notes": ["The remaining notes are on the crystal's structure and ground state.", "At its size, the gap in r²SCAN is typically 20 to 40% too narrow, by our tests, and can be under half the real one."]}, "run_times": {"this_property": ["r²SCAN single point with band energies, 2 runs (7 atoms, 147 k-points): 11 s (bands at 59 k-points) and 20 s (bands at 145 k-points) on 4 vCPUs (AMD EPYC).", "r²SCAN single point with band energies, 4 runs (7 atoms, 147 k-points): from 7 s to 10 s (both of those: bands at 320 k-points) on 16 vCPUs (AMD EPYC), summing to 33 s.", "BoltzTraP2, band interpolation and Boltzmann transport (7 atoms, 4 bands, 683 irreducible k-points): 23 s on 4 vCPUs (AMD EPYC).", "Together these used 12 vCPU-minutes."]}}